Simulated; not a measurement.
{"formula": "CrNbF6", "space_group": "P-1", "property": "relaxed structure and formation energy", "method": {"name": "r²SCAN+U (U = 1 eV on Cr)", "program": "dft", "known_error": "On oxides and halides with a U in our tests, it missed measured formation enthalpies by 0.03 eV per atom and volumes by 1% on average. Its competing phases and elements may have used any of our builds. Put on one zero, their energies agreed within 0.13 meV per atom in nine of ten, but about one magnetic run in fifty ended in another state."}, "notes": ["The hull is built from a list of measured and predicted phases of these elements, in the same method. Most of those were relaxed by a learned potential and then loosely by DFT, which in a few left the potential's cell as it was.", "The energies of the metals with a U, and of O₂, F₂ and Cl₂, each have a shift that is fitted to measured formation enthalpies.", "In our tests on fluorides of Cr and Co, the method favoured the metal's higher valence by about 0.2 eV per metal atom, which bears on the energy above the hull.", "A label such as F1 counts that element's sites, in the structure's order.", "The formation energy is relative to Cr's fitted energy, bcc Nb and F₂'s fitted energy.", "Its gap is called direct or indirect in the zone of the magnetic cell, which is twice as large as the crystal's primitive cell and folds its bands.", "r²SCAN+U can choose the wrong magnetic order, or give one to a crystal that really has none."], "caution": "Some of these results are doubtful; see the notes after them.", "values": {"formation_energy_eV_per_atom": -3.058, "energy_above_hull_meV_per_atom": 30, "band_gap_eV": 0.96, "gap_is_direct": false, "least_direct_gap_eV": 1.0, "density_g_per_cm3": 3.72, "volume_Å3_per_atom": 14.45, "magnetic_order": "antiferromagnetic", "kind_of_order_is_decided_in_this_method": false, "net_moment_μB_per_formula_unit": 0.0, "dimensions_of_bonding": 3, "is_polar": false, "nearest_neighbours_Å": {"Nb–F": 1.91, "Cr–F": 1.99}, "neighbours": {"Cr": "6 F (4 at 1.99 and 2 at 2.36 Å) [CrF₆ octahedron, uneven bonds]", "Nb": "6 F (2 at 1.91 and 4 at 2.03 Å) [NbF₆ octahedron]", "F1": "1 Cr at 1.99 Å and 1 Nb at 2.03 Å (Cr–F–Nb 142°)", "F2": "1 Cr at 1.99 Å and 1 Nb at 2.03 Å (Cr–F–Nb 142°)", "F3": "1 Nb at 1.91 Å and 1 Cr at 2.36 Å (Nb–F–Cr 143°)"}, "shortest_distances_of_other_pairs_Å": {"Cr–Nb": 3.8}, "lowest_mixture_of_other_formulas": [{"formula": "CrF3", "space_group": "R-3c", "share_of_atoms": 0.5, "formation_energy_eV_per_atom": -3.044, "structure_is_from": "the Materials Project"}, {"formula": "Nb2F5", "space_group": "Im-3m", "share_of_atoms": 0.35, "formation_energy_eV_per_atom": -3.037, "structure_is_from": "the Materials Project"}, {"formula": "NbF5", "space_group": "C2/m", "share_of_atoms": 0.15, "formation_energy_eV_per_atom": -3.356, "structure_is_from": "the Materials Project"}], "energy_above_that_mixture_meV_per_atom": 30}, "measured": ["Measured on NbCrF6 (I4/mmm): volume 16.22 Å³/atom (293 K, diffraction)."], "structure": {"cell": {"a": 5.174, "b": 5.203, "c": 5.565, "alpha": 63.89, "beta": 89.95, "gamma": 62.65}, "sites": [["Cr", "1a", 0, 0, 0], ["Nb", "1f", 0.5, 0, 0.5], ["F", "2i", 0.1294, 0.1121, 0.2578], ["F", "2i", 0.2542, 0.1207, 0.7571], ["F", "2i", 0.4065, 0.4499, 0.2747]], "relaxed_in": "r²SCAN+U (U = 1 eV on Cr)", "before_relaxation": {"source": "a calculated one from the Alexandria database", "space_group": "P-1", "cell": {"a": 5.337, "b": 5.374, "c": 5.666, "alpha": 64.08, "beta": 89.87, "gamma": 61.99}, "sites": [["Cr", "1a", 0, 0, 0], ["Nb", "1f", 0.5, 0, 0.5], ["F", "2i", 0.1392, 0.0971, 0.2656], ["F", "2i", 0.2637, 0.1044, 0.7645], ["F", "2i", 0.383, 0.4519, 0.2734]]}}, "notes_on_the_results": {"notes": ["DFT reaches this structure both by itself and after a learned potential has taken the relaxation's first steps. No distortion of lower symmetry was looked for, except any that an order of spins or orbitals brings, so the crystal may be unstable against one.", "Through its 6 F, Cr shares corners with 6 Nb. Through its 6 F, Nb shares corners with 6 Cr.", "Another structure of this formula, one from the Materials Project in space group I4/mmm, lies 11 meV per atom above the crystal.", "The magnetic order is undecided, since the lowest states are too close to rank with confidence.", "The gap depends on the order: in r²SCAN+U and on the same k-points, another state, with a net moment of 5.0 μB per formula unit, has a gap that is 0.15 eV narrower.", "Occupations of the d shells' natural orbitals, out of 1 for each spin, with U = 1 eV on Cr: Cr, majority 0.98 × 3, 0.94, 0.18 and minority 0.12, 0.06, 0.05, 0.03 × 2.", "The electrons with a U may settle in several states, and this is the lowest that a search found in this cell.", "The crystal has moments on Nb, which has no U, and in our tests on such compounds the gap in r²SCAN+U was typically a third of HSE06's."]}, "run_times": {"relaxation_and_ground_state": ["The learned potential PET-OMat, first guess at the structure, which DFT may not use (8 atoms): 11 s on 4 vCPUs (Intel Xeon).", "r²SCAN+U single point, 6 runs (spin-polarised): from 10 s to 12 s (both of those: 8 atoms, 80 k-points) on 4 vCPUs (AMD EPYC), summing to 67 s.", "r²SCAN+U single point, 22 runs (spin-polarised): from 8 s (8 atoms, 180 k-points, light settings) to 19 s (8 atoms, 392 k-points) on 16 vCPUs (AMD EPYC), summing to 4.5 min.", "r²SCAN+U search for the lowest filling of the orbitals, 3 runs (spin-polarised, light settings): from 9 s (16 atoms, 12 k-points) to 20 s (8 atoms, 3×3×3 k-mesh) on 4 vCPUs (AMD EPYC), summing to 41 s.", "r²SCAN+U relaxation, 4 runs (spin-polarised): from 12 s (8 atoms, 180 k-points, 2 steps) to 30 s (8 atoms, 150 k-points, 12 steps) on 16 vCPUs (AMD EPYC), summing to 82 s.", "r²SCAN+U single point with band energies, 2 runs (16 atoms, 196 k-points, spin-polarised): 21 s (bands at 59 k-points) and 37 s (bands at 276 k-points) on 16 vCPUs (AMD EPYC).", "Together these used 2.0 vCPU-hours."]}}